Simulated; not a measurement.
{"material": "amorphous Hf₁O₁.₂₂N₀.₅₂ on SiGe", "family": "amorphous insulators on silicon, germanium and other cubic channels", "design": {"channel": "SiGe", "host": "Hf", "guest": null, "share": 0.2, "nitrogen": 0.3}, "what": "one periodic stack of amorphous Hf₁O₁.₂₂N₀.₅₂ and SiGe(001), with two interfaces", "formula": "Hf45Ge44N28O64Si44", "method": "A stack is periodic, with two abrupt interfaces on SiGe(001), and has no native oxide, interlayer, hydrogen or fixed charge. The insulator has just enough extra anions to take the electrons of the faces' cut bonds. The channel is an unstrained, ordered cell of eight atoms, and not a random alloy. The insulator was melted and quenched between the faces by the learned potential PET-MAD, with every mass set to 25 u, under restraints that keep the channel whole, its back bonds free of anions, the anions apart and the film unpolarised. Then r²SCAN relaxed it for up to about eight steps at one k-point, with the channel's inner planes held, and lined up the two sides by the potentials at their atoms. The insulator's edges are medians over 6 cells of the glass alone, which PET-MAD quenched and r²SCAN relaxed. They are from PBE0 with 1/ε∞ of exact exchange, in one snapshot of PET-MAD's zero-point and 300 K vibrations. The channel's edges are HSE06's at r²SCAN's lattice, with the valence edge raised as spin–orbit coupling raises r²SCAN's. The code is our DFT code, but for the channel's lattice and spin–orbit shift and the glass's ε∞, which are VASP's.", "check_against_measurements": {"summary": "This method failed its check, against internal photoemission from one group on 12 channels and photoemission from seven groups on silicon. Between channels, a change in the insulator's conduction edge over the channel's valence edge was 0.68 eV off (root mean square), where 0.5 was allowed and predicting no change gives 0.70. A change of insulator was 0.69 eV off for electrons, against 0.64, and 0.87 for holes, against 0.92. Without silica, both were about twice as far off as predicting no change. Against internal photoemission, the conduction edges of insulators other than silica lay 0.5 eV too low on silicon, on average, and 0.5 eV too high on germanium. Barriers for holes were 0.7 eV too high on average, and Al₂O₃'s and HfO₂'s on silicon 0.9 to 2.3 eV too high. Nine of the alloy channels weren't compared, SiGe among them. The channel's gap, which the barrier for electrons subtracts, is unchecked, as are the density, the permittivity and the bonds.", "properties": {}}, "caveats": ["The potential feels no long-range field, and it sets where the ions near the interface end up, and so the interface's dipole. Melting eight pairs again in r²SCAN moved their mean barriers by up to 0.7 eV, and the standard errors leave that out.", "A stack has a gap if r²SCAN gives it over 0.3 eV at its one k-point. The others are averaged in, and the mean is unsound if they are the majority.", "By our own rule, a cell is partly crystallised if its cations' strongest Bragg peak is over half a perfect crystal's. Glassy ones have 0.15 to 0.4 of it, and some lie between.", "The hybrid's gaps of these glasses can miss those of real films by about 2 eV either way. Silica's is 9.9 eV against a measured 8.9 (Afanas'ev and Stesmans, 2000)."], "this_stack": {"electron_barrier_ev": 2.449, "hole_barrier_ev": 0.976, "r2scan_gap_at_one_k_point_ev": 0.143}, "mean_of_all_stacks": {"electron_barrier_ev": 1.677, "hole_barrier_ev": 1.75, "percent_with_a_gap": 50.0}, "partly_crystallised": false, "strongest_bragg_peak_of_the_cations": 0.288, "mean_atom_of_the_channel_faces": {"bonds_to_insulator_anions": 1.688, "bonds_to_insulator_cations": 0.0, "bonds_along_the_face": 0.125, "share_with_under_four_bonds": 0.188}, "largest_force_left_ev_angstrom": 0.093, "quench_ps": 13.8, "structure_from_learned_potential": {"lattice_angstrom": [[11.106, 0.0, 0.0], [0.0, 11.106, 0.0], [0.0, 0.0, 30.547]], "sites_fractional": [["Si", 0.9771, 0.973, 0.4526], ["Ge", 0.2597, 0.2508, 0.4715], ["Si", 0.0066, 0.5074, 0.4507], ["Ge", 0.2291, 0.7028, 0.4674], ["Si", 0.5085, 0.9665, 0.4604], ["Ge", 0.7526, 0.2454, 0.4475], ["Si", 0.4688, 0.4704, 0.456], ["Ge", 0.7522, 0.7717, 0.4601], ["Si", 0.1287, 0.3633, 0.4125], ["Ge", 0.3796, 0.1164, 0.4184], ["Si", 0.1261, 0.8613, 0.4149], ["Ge", 0.3676, 0.6143, 0.4109], ["Si", 0.6138, 0.373, 0.4093], ["Ge", 0.8851, 0.1184, 0.4052], ["Si", 0.6232, 0.8708, 0.4067], ["Ge", 0.8725, 0.6305, 0.4102], ["Si", 0.0071, 0.2515, 0.3634], ["Ge", 0.248, 0.9976, 0.3687], ["Si", 0.0035, 0.7491, 0.3649], ["Ge", 0.2401, 0.4951, 0.364], ["Si", 0.4968, 0.2402, 0.3658], ["Ge", 0.7452, 0.9984, 0.3623], ["Si", 0.4978, 0.7431, 0.3652], ["Ge", 0.7443, 0.502, 0.3652], ["Si", 0.1223, 0.125, 0.3181], ["Ge", 0.3778, 0.375, 0.3181], ["Si", 0.1223, 0.625, 0.3181], ["Ge", 0.3778, 0.875, 0.3181], ["Si", 0.6223, 0.125, 0.3181], ["Ge", 0.8778, 0.375, 0.3181], ["Si", 0.6223, 0.625, 0.3181], ["Ge", 0.8778, 0.875, 0.3181], ["Si", 0.0027, 0.0, 0.2727], ["Ge", 0.2472, 0.25, 0.2727], ["Si", 0.0027, 0.5, 0.2727], ["Ge", 0.2472, 0.75, 0.2727], ["Si", 0.5027, 0.0, 0.2727], ["Ge", 0.7472, 0.25, 0.2727], ["Si", 0.5027, 0.5, 0.2727], ["Ge", 0.7472, 0.75, 0.2727], ["Si", 0.1223, 0.375, 0.2272], ["Ge", 0.3778, 0.125, 0.2272], ["Si", 0.1223, 0.875, 0.2272], ["Ge", 0.3778, 0.625, 0.2272], ["Si", 0.6223, 0.375, 0.2272], ["Ge", 0.8778, 0.125, 0.2272], ["Si", 0.6223, 0.875, 0.2272], ["Ge", 0.8778, 0.625, 0.2272], ["Si", 0.0027, 0.25, 0.1818], ["Ge", 0.2472, 0.0, 0.1818], ["Si", 0.0027, 0.75, 0.1818], ["Ge", 0.2472, 0.5, 0.1818], ["Si", 0.5027, 0.25, 0.1818], ["Ge", 0.7472, 0.0, 0.1818], ["Si", 0.5027, 0.75, 0.1818], ["Ge", 0.7472, 0.5, 0.1818], ["Si", 0.1223, 0.125, 0.1363], ["Ge", 0.3778, 0.375, 0.1363], ["Si", 0.1223, 0.625, 0.1363], ["Ge", 0.3778, 0.875, 0.1363], ["Si", 0.6223, 0.125, 0.1363], ["Ge", 0.8778, 0.375, 0.1363], ["Si", 0.6223, 0.625, 0.1363], ["Ge", 0.8778, 0.875, 0.1363], ["Si", 0.0085, 0.0013, 0.0902], ["Ge", 0.245, 0.2501, 0.0911], ["Si", 0.0036, 0.5008, 0.0915], ["Ge", 0.2484, 0.75, 0.0894], ["Si", 0.5079, 0.0006, 0.0907], ["Ge", 0.7442, 0.2487, 0.0877], ["Si", 0.505, 0.5026, 0.0887], ["Ge", 0.7455, 0.7482, 0.0922], ["Si", 0.1221, 0.3772, 0.0459], ["Ge", 0.3853, 0.1321, 0.0491], ["Si", 0.1303, 0.8823, 0.0429], ["Ge", 0.3908, 0.6413, 0.0438], ["Si", 0.6095, 0.3668, 0.0404], ["Ge", 0.8893, 0.1278, 0.0434], ["Si", 0.6289, 0.8751, 0.0449], ["Ge", 0.8799, 0.6301, 0.048], ["Si", 0.9937, 0.2709, 0.9959], ["Ge", 0.2943, 0.9877, 0.9999], ["Si", 0.9651, 0.7934, 0.0066], ["Ge", 0.2679, 0.4938, 0.0059], ["Si", 0.4581, 0.2629, 0.9928], ["Ge", 0.805, 0.9504, 0.0101], ["Si", 0.4979, 0.7831, 0.9927], ["Ge", 0.7689, 0.481, 0.0039], ["Hf", 0.5049, 0.723, 0.5291], ["O", 0.6812, 0.2306, 0.7911], ["Hf", 0.4757, 0.5155, 0.8148], ["O", 0.8677, 0.5447, 0.7999], ["Hf", 0.0417, 0.3132, 0.8027], ["O", 0.9871, 0.0141, 0.6194], ["O", 0.7794, 0.488, 0.6619], ["N", 0.7681, 0.2391, 0.5041], ["O", 0.1814, 0.9177, 0.5838], ["Hf", 0.1673, 0.8866, 0.7647], ["N", 0.2818, 0.8278, 0.8158], ["O", 0.7756, 0.519, 0.9472], ["O", 0.2495, 0.3189, 0.9046], ["O", 0.4917, 0.5827, 0.5793], ["O", 0.6443, 0.2008, 0.6927], ["O", 0.8047, 0.957, 0.6777], ["O", 0.8569, 0.7983, 0.8086], ["N", 0.4234, 0.3068, 0.6882], ["O", 0.7864, 0.7129, 0.8935], ["N", 0.3942, 0.0565, 0.647], ["O", 0.5125, 0.5496, 0.4977], ["Hf", 0.6164, 0.0528, 0.8103], ["Hf", 0.9855, 0.887, 0.6706], ["Hf", 0.0867, 0.1581, 0.7158], ["N", 0.5269, 0.8746, 0.6947], ["Hf", 0.8224, 0.0919, 0.6317], ["O", 0.9005, 0.3212, 0.8451], ["Hf", 0.2552, 0.7557, 0.5897], ["N", 0.5738, 0.6608, 0.849], ["N", 0.3598, 0.3738, 0.9843], ["O", 0.5488, 0.9114, 0.8741], ["O", 0.9869, 0.4986, 0.9028], ["O", 0.9805, 0.8848, 0.7381], ["N", 0.9118, 0.2022, 0.6801], ["O", 0.4498, 0.3917, 0.8605], ["O", 0.5285, 0.144, 0.8612], ["O", 0.0947, 0.726, 0.8673], ["O", 0.6905, 0.4406, 0.8673], ["O", 0.77, 0.9887, 0.8458], ["O", 0.1646, 0.1665, 0.5741], ["N", 0.7524, 0.7014, 0.731], ["O", 0.4324, 0.8411, 0.5733], ["O", 0.2357, 0.5621, 0.9546], ["N", 0.5373, 0.5826, 0.6794], ["O", 0.9983, 0.7427, 0.959], ["Hf", 0.9952, 0.6217, 0.6392], ["Hf", 0.0136, 0.5963, 0.5392], ["N", 0.5623, 0.386, 0.6196], ["O", 0.7394, 0.2542, 0.9188], ["Hf", 0.3427, 0.4585, 0.9156], ["N", 0.0182, 0.2419, 0.9428], ["O", 0.2949, 0.7076, 0.5229], ["Hf", 0.7978, 0.1801, 0.7344], ["O", 0.3389, 0.6078, 0.8662], ["Hf", 0.9479, 0.3903, 0.6926], ["Hf", 0.2075, 0.6343, 0.8168], ["Hf", 0.5764, 0.2903, 0.8983], ["O", 0.1062, 0.7573, 0.6543], ["Hf", 0.1576, 0.1658, 0.9058], ["Hf", 0.9019, 0.9848, 0.7981], ["O", 0.1486, 0.2091, 0.8361], ["Hf", 0.683, 0.5408, 0.7156], ["O", 0.1369, 0.9958, 0.6811], ["Hf", 0.0112, 0.9575, 0.5538], ["O", 0.3211, 0.3967, 0.5925], ["O", 0.5982, 0.8675, 0.7917], ["O", 0.8614, 0.8934, 0.4667], ["O", 0.307, 0.8449, 0.7246], ["Hf", 0.423, 0.7814, 0.854], ["Hf", 0.6879, 0.871, 0.7257], ["Hf", 0.8054, 0.7738, 0.5698], ["Hf", 0.5179, 0.2805, 0.7452], ["N", 0.1473, 0.4678, 0.8038], ["N", 0.4285, 0.9122, 0.978], ["Hf", 0.3933, 0.6901, 0.7042], ["N", 0.6358, 0.05, 0.613], ["O", 0.3549, 0.7438, 0.6427], ["Hf", 0.4131, 0.4535, 0.6513], ["Hf", 0.9593, 0.6652, 0.9034], ["N", 0.4987, 0.1846, 0.9478], ["Hf", 0.5289, 0.8972, 0.6265], ["O", 0.1, 0.7119, 0.7708], ["O", 0.1676, 0.2231, 0.6552], ["O", 0.1335, 0.6108, 0.5883], ["N", 0.1056, 0.5972, 0.4785], ["N", 0.6014, 0.453, 0.77], ["O", 0.2859, 0.5424, 0.6903], ["Hf", 0.4939, 0.4052, 0.554], ["Hf", 0.3902, 0.0043, 0.7141], ["O", 0.6477, 0.7508, 0.6077], ["Hf", 0.533, 0.2042, 0.6383], ["O", 0.0733, 0.9497, 0.8172], ["O", 0.6767, 0.4483, 0.552], ["Hf", 0.9197, 0.6759, 0.7617], ["N", 0.6894, 0.7507, 0.5149], ["N", 0.3661, 0.3243, 0.7806], ["N", 0.4746, 0.0983, 0.766], ["O", 0.0719, 0.0053, 0.9027], ["O", 0.8211, 0.3722, 0.742], ["O", 0.035, 0.0352, 0.4956], ["Hf", 0.6733, 0.1169, 0.5463], ["Hf", 0.7578, 0.4046, 0.8083], ["Hf", 0.6656, 0.5495, 0.6117], ["O", 0.3955, 0.3647, 0.4844], ["O", 0.9109, 0.4724, 0.4909], ["O", 0.5648, 0.7069, 0.9545], ["O", 0.0424, 0.4363, 0.6398], ["N", 0.0929, 0.3382, 0.7324], ["N", 0.7494, 0.0184, 0.7599], ["Hf", 0.8403, 0.3727, 0.5452], ["O", 0.0253, 0.3924, 0.556], ["Hf", 0.15, 0.3321, 0.5983], ["O", 0.823, 0.9757, 0.5641], ["Hf", 0.8855, 0.3514, 0.9134], ["O", 0.5897, 0.0348, 0.4971], ["Hf", 0.2531, 0.4387, 0.7483], ["Hf", 0.2152, 0.0659, 0.6254], ["Hf", 0.4345, 0.0286, 0.9125], ["O", 0.4533, 0.8429, 0.48], ["O", 0.9714, 0.5788, 0.7051], ["O", 0.2683, 0.0754, 0.951], ["N", 0.2306, 0.0734, 0.7545], ["Hf", 0.1727, 0.8943, 0.8703], ["O", 0.8825, 0.3694, 0.9912], ["N", 0.9827, 0.7828, 0.544], ["O", 0.3304, 0.8551, 0.9028], ["Hf", 0.7031, 0.8085, 0.8441], ["N", 0.8579, 0.5825, 0.5796], ["O", 0.5306, 0.2217, 0.5617], ["O", 0.3024, 0.0647, 0.8663], ["Hf", 0.3169, 0.1575, 0.805], ["O", 0.8046, 0.23, 0.5872], ["O", 0.8825, 0.7666, 0.6358], ["N", 0.9614, 0.1507, 0.77], ["N", 0.3543, 0.5982, 0.7721], ["Hf", 0.6376, 0.5888, 0.9096], ["O", 0.5284, 0.4587, 0.9321]]}, "structure_after_r2scan": {"lattice_angstrom": [[11.106, 0.0, 0.0], [0.0, 11.106, 0.0], [0.0, 0.0, 30.547]], "sites_fractional": [["Si", 0.9781, 0.9718, 0.4505], ["Ge", 0.2602, 0.2528, 0.4708], ["Si", 0.0042, 0.5096, 0.4503], ["Ge", 0.228, 0.7065, 0.4675], ["Si", 0.5112, 0.9636, 0.4606], ["Ge", 0.7536, 0.2467, 0.4471], ["Si", 0.4676, 0.4746, 0.4553], ["Ge", 0.7499, 0.7697, 0.4579], ["Si", 0.1277, 0.3629, 0.4112], ["Ge", 0.3791, 0.1133, 0.4161], ["Si", 0.1279, 0.8609, 0.414], ["Ge", 0.3673, 0.6186, 0.411], ["Si", 0.6127, 0.374, 0.4095], ["Ge", 0.8849, 0.1192, 0.4045], ["Si", 0.6214, 0.8704, 0.4038], ["Ge", 0.868, 0.6298, 0.4071], ["Si", 0.0061, 0.2516, 0.3628], ["Ge", 0.2469, 0.9959, 0.3675], ["Si", 0.0037, 0.7494, 0.3646], ["Ge", 0.2405, 0.496, 0.3643], ["Si", 0.4964, 0.2405, 0.3659], ["Ge", 0.7455, 0.9992, 0.3619], ["Si", 0.4958, 0.7425, 0.3642], ["Ge", 0.742, 0.4982, 0.364], ["Si", 0.1223, 0.125, 0.3181], ["Ge", 0.3778, 0.375, 0.3181], ["Si", 0.1223, 0.625, 0.3181], ["Ge", 0.3778, 0.875, 0.3181], ["Si", 0.6223, 0.125, 0.3181], ["Ge", 0.8778, 0.375, 0.3181], ["Si", 0.6223, 0.625, 0.3181], ["Ge", 0.8778, 0.875, 0.3181], ["Si", 0.0027, 0.0, 0.2727], ["Ge", 0.2472, 0.25, 0.2727], ["Si", 0.0027, 0.5, 0.2727], ["Ge", 0.2472, 0.75, 0.2727], ["Si", 0.5027, 0.0, 0.2727], ["Ge", 0.7472, 0.25, 0.2727], ["Si", 0.5027, 0.5, 0.2727], ["Ge", 0.7472, 0.75, 0.2727], ["Si", 0.1223, 0.375, 0.2272], ["Ge", 0.3778, 0.125, 0.2272], ["Si", 0.1223, 0.875, 0.2272], ["Ge", 0.3778, 0.625, 0.2272], ["Si", 0.6223, 0.375, 0.2272], ["Ge", 0.8778, 0.125, 0.2272], ["Si", 0.6223, 0.875, 0.2272], ["Ge", 0.8778, 0.625, 0.2272], ["Si", 0.0027, 0.25, 0.1818], ["Ge", 0.2472, 0.0, 0.1818], ["Si", 0.0027, 0.75, 0.1818], ["Ge", 0.2472, 0.5, 0.1818], ["Si", 0.5027, 0.25, 0.1818], ["Ge", 0.7472, 0.0, 0.1818], ["Si", 0.5027, 0.75, 0.1818], ["Ge", 0.7472, 0.5, 0.1818], ["Si", 0.1223, 0.125, 0.1363], ["Ge", 0.3778, 0.375, 0.1363], ["Si", 0.1223, 0.625, 0.1363], ["Ge", 0.3778, 0.875, 0.1363], ["Si", 0.6223, 0.125, 0.1363], ["Ge", 0.8778, 0.375, 0.1363], ["Si", 0.6223, 0.625, 0.1363], ["Ge", 0.8778, 0.875, 0.1363], ["Si", 0.008, 0.0024, 0.0897], ["Ge", 0.244, 0.2519, 0.091], ["Si", 0.003, 0.5003, 0.0915], ["Ge", 0.2482, 0.7513, 0.0898], ["Si", 0.5058, 0.002, 0.0911], ["Ge", 0.7438, 0.2498, 0.0879], ["Si", 0.5027, 0.504, 0.0886], ["Ge", 0.7456, 0.7485, 0.0923], ["Si", 0.1205, 0.377, 0.0454], ["Ge", 0.3827, 0.133, 0.0489], ["Si", 0.1328, 0.8837, 0.043], ["Ge", 0.3909, 0.6452, 0.0433], ["Si", 0.6084, 0.3692, 0.0412], ["Ge", 0.889, 0.1334, 0.0426], ["Si", 0.6234, 0.8738, 0.0454], ["Ge", 0.8794, 0.6283, 0.0481], ["Si", 0.9906, 0.2785, 0.9939], ["Ge", 0.2927, 0.9914, 0.9985], ["Si", 0.9694, 0.7892, 0.008], ["Ge", 0.2646, 0.4978, 0.006], ["Si", 0.4587, 0.2657, 0.9927], ["Ge", 0.8102, 0.9447, 0.0187], ["Si", 0.4945, 0.7862, 0.9912], ["Ge", 0.7652, 0.4843, 0.0034], ["Hf", 0.5035, 0.7244, 0.5342], ["O", 0.675, 0.2404, 0.7896], ["Hf", 0.4691, 0.5249, 0.8141], ["O", 0.8635, 0.5518, 0.7976], ["Hf", 0.0365, 0.3201, 0.8031], ["O", 0.9611, 0.0194, 0.6173], ["O", 0.7784, 0.5045, 0.6594], ["N", 0.7738, 0.2424, 0.503], ["O", 0.1741, 0.9317, 0.5836], ["Hf", 0.1637, 0.891, 0.7655], ["N", 0.2776, 0.8355, 0.8167], ["O", 0.7734, 0.5249, 0.947], ["O", 0.254, 0.3232, 0.9075], ["O", 0.4832, 0.5825, 0.5791], ["O", 0.6688, 0.1913, 0.6814], ["O", 0.7979, 0.9611, 0.6783], ["O", 0.8499, 0.8049, 0.8076], ["N", 0.4378, 0.3046, 0.6871], ["O", 0.7776, 0.7186, 0.8923], ["N", 0.393, 0.0585, 0.6457], ["O", 0.5063, 0.5503, 0.4979], ["Hf", 0.6135, 0.0617, 0.809], ["Hf", 0.9733, 0.8954, 0.6679], ["Hf", 0.0848, 0.1656, 0.7151], ["N", 0.52, 0.8776, 0.6931], ["Hf", 0.8069, 0.1104, 0.6377], ["O", 0.8931, 0.3279, 0.8441], ["Hf", 0.2371, 0.7639, 0.5912], ["N", 0.5672, 0.6667, 0.8483], ["N", 0.3637, 0.3808, 0.9866], ["O", 0.5417, 0.9158, 0.8737], ["O", 0.9793, 0.5081, 0.9003], ["O", 0.9775, 0.8893, 0.7366], ["N", 0.916, 0.2126, 0.6816], ["O", 0.4487, 0.3995, 0.8602], ["O", 0.5266, 0.1502, 0.8616], ["O", 0.0852, 0.7357, 0.8673], ["O", 0.6909, 0.4466, 0.8678], ["O", 0.7641, 0.9947, 0.8451], ["O", 0.1532, 0.1768, 0.5739], ["N", 0.7477, 0.7098, 0.729], ["O", 0.4176, 0.8465, 0.5731], ["O", 0.2334, 0.5666, 0.9552], ["N", 0.5343, 0.5893, 0.6769], ["O", 0.9899, 0.7508, 0.9583], ["Hf", 0.98, 0.6273, 0.6365], ["Hf", 0.0108, 0.6023, 0.5379], ["N", 0.5616, 0.39, 0.6178], ["O", 0.7362, 0.2591, 0.9192], ["Hf", 0.3431, 0.4664, 0.915], ["N", 0.0157, 0.2548, 0.941], ["O", 0.2878, 0.7122, 0.5225], ["Hf", 0.7977, 0.1908, 0.7354], ["O", 0.3306, 0.6135, 0.8678], ["Hf", 0.9478, 0.4012, 0.6937], ["Hf", 0.1974, 0.6391, 0.8184], ["Hf", 0.5746, 0.2954, 0.8983], ["O", 0.0937, 0.7673, 0.6467], ["Hf", 0.155, 0.1738, 0.9052], ["Hf", 0.8966, 0.9903, 0.7974], ["O", 0.1457, 0.2191, 0.8368], ["Hf", 0.679, 0.5491, 0.7139], ["O", 0.1241, 0.0081, 0.6769], ["Hf", 0.0058, 0.967, 0.5531], ["O", 0.3212, 0.3959, 0.5922], ["O", 0.5949, 0.8764, 0.79], ["O", 0.8638, 0.8858, 0.4587], ["O", 0.2992, 0.8518, 0.7234], ["Hf", 0.4135, 0.7851, 0.8565], ["Hf", 0.681, 0.8787, 0.7253], ["Hf", 0.8014, 0.7831, 0.5663], ["Hf", 0.5105, 0.2905, 0.7475], ["N", 0.1424, 0.4734, 0.8049], ["N", 0.427, 0.9163, 0.9773], ["Hf", 0.3886, 0.6973, 0.7033], ["N", 0.632, 0.0471, 0.6087], ["O", 0.3422, 0.7471, 0.6426], ["Hf", 0.4136, 0.4549, 0.6513], ["Hf", 0.9504, 0.6736, 0.9026], ["N", 0.496, 0.1899, 0.9474], ["Hf", 0.5164, 0.9062, 0.6249], ["O", 0.0949, 0.7175, 0.7718], ["O", 0.1715, 0.2358, 0.655], ["O", 0.1277, 0.6095, 0.5874], ["N", 0.1031, 0.6016, 0.4749], ["N", 0.5947, 0.4644, 0.77], ["O", 0.2868, 0.5427, 0.6902], ["Hf", 0.4925, 0.4048, 0.5539], ["Hf", 0.3878, 0.0097, 0.7137], ["O", 0.6314, 0.7535, 0.5959], ["Hf", 0.5357, 0.2068, 0.6351], ["O", 0.0682, 0.9582, 0.8174], ["O", 0.6746, 0.4527, 0.5505], ["Hf", 0.9149, 0.6866, 0.7602], ["N", 0.6873, 0.7489, 0.511], ["N", 0.36, 0.3314, 0.7802], ["N", 0.4698, 0.1067, 0.7657], ["O", 0.067, 0.0156, 0.9039], ["O", 0.8087, 0.3837, 0.7392], ["O", 0.0334, 0.0352, 0.4933], ["Hf", 0.6798, 0.1156, 0.545], ["Hf", 0.7513, 0.4153, 0.8069], ["Hf", 0.6626, 0.5547, 0.6094], ["O", 0.3899, 0.3654, 0.4794], ["O", 0.907, 0.476, 0.4887], ["O", 0.5579, 0.7117, 0.9523], ["O", 0.0299, 0.4418, 0.6381], ["N", 0.0891, 0.3467, 0.7331], ["N", 0.7455, 0.0288, 0.7594], ["Hf", 0.8389, 0.3766, 0.5451], ["O", 0.0231, 0.3974, 0.5537], ["Hf", 0.146, 0.3423, 0.5983], ["O", 0.8156, 0.9724, 0.5522], ["Hf", 0.8781, 0.3598, 0.9113], ["O", 0.5948, 0.0436, 0.4919], ["Hf", 0.2463, 0.4485, 0.7488], ["Hf", 0.2133, 0.0775, 0.6246], ["Hf", 0.4316, 0.0349, 0.9112], ["O", 0.4542, 0.8445, 0.481], ["O", 0.9676, 0.5905, 0.7039], ["O", 0.2669, 0.0829, 0.951], ["N", 0.2268, 0.0776, 0.7534], ["Hf", 0.1645, 0.9032, 0.8707], ["O", 0.8754, 0.37, 0.9916], ["N", 0.9846, 0.789, 0.5432], ["O", 0.3212, 0.8645, 0.904], ["Hf", 0.6949, 0.8163, 0.8429], ["N", 0.8555, 0.5879, 0.5766], ["O", 0.5318, 0.2237, 0.5597], ["O", 0.2983, 0.0715, 0.8658], ["Hf", 0.3109, 0.1611, 0.8042], ["O", 0.7997, 0.2311, 0.5861], ["O", 0.8666, 0.7723, 0.6331], ["N", 0.9584, 0.1583, 0.77], ["N", 0.3456, 0.6076, 0.7726], ["Hf", 0.6349, 0.5932, 0.908], ["O", 0.526, 0.4628, 0.9327]]}, "definitions": "The barrier for holes is the channel's valence edge less the insulator's, and that for electrons is the insulator's conduction edge less the channel's. By our own rule, the glass's valence edge passes over one filled level for every 20 anions, which in oxides usually puts it 0.2 to 0.7 eV under the highest, and with nitrogen can put it further. Its conduction edge passes over up to as many empty levels that are spread over fewer than ten atoms.", "run_times": ["r²SCAN and HSE06 on the channel's crystal in our DFT code (8 atoms): 40 s on 16 vCPUs (AMD EPYC).", "melt, quench and vibrations of the glass with PET-MAD, 6 runs (104 atoms): 945 to 2,884 s each on 4 vCPUs (AMD EPYC, Intel Xeon).", "r²SCAN relaxation of the glass in our DFT code, 6 runs (104 atoms): 218 to 362 s each on 16 vCPUs (AMD EPYC, Intel Xeon).", "levels of the glass in our DFT code, once with HSE06 and twice with dielectric-dependent PBE0, 6 runs (104 atoms): 527 to 971 s each on 16 vCPUs (AMD EPYC, Intel Xeon).", "melt and quench of the insulator on the channel with PET-MAD, 10 runs (225 atoms): 524 to 1,427 s each on 16 vCPUs (AMD EPYC, Intel Xeon).", "r²SCAN relaxation of the stack in our DFT code, 10 runs (225 atoms): 191 to 977 s each on 16 vCPUs (AMD EPYC, Intel Xeon)."]}